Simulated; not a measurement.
{"formula": "Sr7Zr(BO3)6", "space_group": "R-3", "property": "quasiparticle band gap", "method": {"name": "G₀W₀ from r²SCAN, without phonons or spin–orbit coupling, but for the values that name the coupling", "program": "dft", "known_error": "In our tests on 47 oxides of early transition metals, G₀W₀ from r²SCAN was nearly always too wide: by 0.3 eV on average against ten band gaps, and by 1.2 against 37 edges of absorption. With Ti, V or Cr that is probably partly because our basis is incomplete."}, "notes": ["For the gap with spin–orbit coupling, each band edge is moved as the coupling moves it in r²SCAN.", "Excitons absorb light below this gap: by some tens of meV in a covalent semiconductor, by up to several tenths of an eV in an oxide, and by 1 to 4 eV where molecular ions or separate groups, such as NO₂⁻ or VO₄³⁻, hold them.", "The DFT code gives the quasiparticle levels, and our own scripts extrapolate them in plane waves and k-points and interpolate them onto a denser mesh of k-points.", "Coordinates of k are in the reciprocal axes of the conventional cell."], "caution": "Some of these results are doubtful; see the notes after them.", "values": {"band_gap_eV": 7.14, "gap_type": "indirect, but nearly direct", "valence_top_at": "near k = (0.04, 0.54, 0.18)", "conduction_bottom_at": "Γ", "least_direct_gap_eV": 7.16, "least_direct_gap_at": "Γ", "numerical_error_eV": 0.09, "quasiparticle_weight_at_valence_top": 0.79, "quasiparticle_weight_at_conduction_bottom": 0.83, "gap_between_the_same_states_in_r²SCAN_eV": 4.68, "gap_between_the_same_states_with_bare_exchange_eV": 15.4, "band_gap_with_spin_orbit_eV": 7.15, "valence_top_with_spin_orbit_at": "zone-boundary point k = (0, 1, 0.5)", "least_direct_gap_with_spin_orbit_eV": 7.16}, "structure": {"cell": {"a": 12.511, "c": 9.448}, "sites": [["Sr", "3a", 0, 0, 0], ["Sr", "18f", 0.0415, 0.4618, 0.3177], ["Zr", "3b", 0, 0, 0.5], ["B", "18f", 0.055, 0.1997, 0.2426], ["O", "18f", 0.0093, 0.7441, 0.7973], ["O", "18f", 0.0423, 0.1575, 0.3837], ["O", "18f", 0.0501, 0.8678, 0.1564]], "relaxed_in": "r²SCAN", "starting_structure": "a calculated one from the Materials Cloud three-dimensional crystals database, as copied in the data set Massive Atomic Diversity"}, "ground_state": {"method": "r²SCAN", "program": "dft", "energy_above_hull_meV_per_atom": 0, "band_gap_eV": 4.68, "magnetic_order": "none"}, "notes_on_the_results": {"notes": ["Other k-points, in another valley or along a flat band, lie so near an edge in energy that whether the gap is direct is too close to tell. Taken at face value, the valence band is 0.02 eV lower at the zone-boundary point k = (0.5, 0.5, 0) than at a point near k = (0.04, 0.54, 0.18).", "On 16 k-points, with the screening and the empty bands cut off at 100 eV, G₀W₀'s gap is an unconverged 6.69 eV. Extrapolating the mesh, from 8 and 16 points, changes that by −0.01 eV. Extrapolating the basis, by runs with harder PAW files and cutoffs of up to 260 eV on a coarser mesh, and by a remainder that is fitted to higher cutoffs in small cells, changes it by +0.45 eV. The numerical error is about ±0.09 eV, mostly from the basis.", "Spin–orbit coupling changes r²SCAN's gap by under 0.02 eV."]}, "run_times": {"this_property": ["G₀W₀@r²SCAN quasiparticle energies with their ground state, 3 runs (32 atoms): from 21 s (2×2×2 k-mesh, 1,073 bands, 100 eV screening cutoff) to 56 s (1 k-point, 4,168 bands, 260 eV screening cutoff) on 16 vCPUs (AMD EPYC), summing to 1.9 min.", "G₀W₀@r²SCAN quasiparticle energies with their ground state, 3 runs (32 atoms, 1 k-point): from 15 s (1,073 bands, 100 eV screening cutoff) to 61 s (2,159 bands, 165 eV screening cutoff) on 4 vCPUs (AMD EPYC), summing to 1.8 min.", "r²SCAN single point with band energies, 2 runs (32 atoms, 3×3×3 k-mesh, bands at 2 k-points): 14 to 15 s each on 4 vCPUs (AMD EPYC).", "r²SCAN+SOC single point with band energies (32 atoms, 3×3×3 k-mesh, with a search for the band edges over many further k-points): 14 s on 16 vCPUs (AMD EPYC).", "Together these used 43 vCPU-minutes."]}}